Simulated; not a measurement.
{"formula": "Y3FeO6", "space_group": "Cmc2_1", "property": "effective masses", "method": {"name": "r²SCAN+U without spin–orbit coupling or phonons, as the bare bands' conductivity masses, averaged over each edge's carriers at 300 K", "program": "The DFT code and BoltzTraP2 26.3.1"}, "notes": ["A carrier's mass is the harmonic mean over directions.", "The distance to the next band is the least at one k-point, among the states within 0.1 eV of the edge.", "A density-of-states mass is that of one band with both spins which would hold as many carriers.", "The moments are held in their order, which a real crystal may have lost at 300 K. Another order, even of nearly the same energy, can halve or double a heavy mass.", "These masses can depend strongly on the U, and with the same U two codes differed by a quarter in one of our tests. Real carriers in such a crystal may hop as small polarons, which are left out.", "Coordinates of k are in the reciprocal axes of the conventional cell.", "The remaining notes are on the crystal's structure and ground state.", "In our tests on oxides, the gap in r²SCAN with a U missed measured ones by 0.5 eV on average, and was about as often too wide as too narrow.", "r²SCAN+U can choose the wrong magnetic order, or give one to a crystal that really has none."], "caution": "Some of these results are doubtful; see the notes after them.", "values": {"electron_mass_mₑ": 12, "electron_masses_by_direction_mₑ": {"along a": 10, "along c": 12, "along b": 18}, "electron_density_of_states_mass_mₑ": 12, "effective_density_of_conduction_states_at_300_K_per_cm3": 1.1e+21, "conduction_bottom_at": "near k = (0.48, 0.52, 0.39)", "distance_to_the_next_conduction_band_of_its_spin_eV": 0.0, "distance_to_the_conduction_bottom_of_the_other_spin_eV": 1.5, "hole_mass_mₑ": 7.4, "hole_masses_by_direction_mₑ": {"along c": 3.8, "along a": 9.5, "along b": 26}, "hole_density_of_states_mass_mₑ": 5.2, "effective_density_of_valence_states_at_300_K_per_cm3": 3e+20, "valence_top_at": "zone-boundary point k = (0, 1, 0)", "distance_to_the_next_valence_band_of_its_spin_eV": 0.0, "distance_to_the_valence_top_of_the_other_spin_eV": 0.21}, "structure": {"cell": {"a": 8.841, "b": 11.089, "c": 5.436}, "sites": [["Y", "4a", 0, 0.1024, 0], ["Y", "8b", 0.1932, 0.3946, 0.0464], ["Fe", "4a", 0, 0.3077, 0.5762], ["O", "4a", 0, 0.2839, 0.233], ["O", "4a", 0, 0.4611, 0.733], ["O", "8b", 0.1582, 0.236, 0.758], ["O", "8b", 0.1607, 0.0166, 0.2734]], "relaxed_in": "r²SCAN+U (U = 2.5 eV on Fe)", "starting_structure": "a calculated one from the Alexandria database"}, "ground_state": {"method": "r²SCAN+U", "program": "dft", "energy_above_hull_meV_per_atom": 16, "magnetic_order": "ferromagnetic"}, "notes_on_the_results": {"on_the_method": {"known_error": "We have no test on magnets or on bands as narrow as its electrons' and holes', whose masses depend strongly on the functional and the U, and whose real carriers often hop as small polarons."}}, "run_times": {"this_property": ["r²SCAN+U single point with band energies, 6 runs (20 atoms, 192 k-points, spin-polarised): from 23 s (bands at 1 k-point) to 2.0 min (bands at 320 k-points) on 16 vCPUs (AMD EPYC), summing to 7.1 min.", "BoltzTraP2, band interpolation and Boltzmann transport (20 atoms, 21 bands, 432 irreducible k-points): 8 s on 4 vCPUs (AMD EPYC).", "Together these used 1.9 vCPU-hours."]}}